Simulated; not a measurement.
{"formula": "Tl2MoSCl5", "space_group": "I4mm", "property": "magnetic ground state among collinear orders", "method": {"name": "r²SCAN+U+rVV10 (U = 2.7 eV on Mo)", "program": "dft", "known_error": "On oxides and halides with a U in our tests, it told rightly whether a magnet has a net moment or is an antiferromagnet in 158 of 184, missed measured ordered moments by 0.3 μB on average, and gave an order to 10 of 11 that really have none. Its competing phases and elements may have used any of our builds. Put on one zero, their energies agreed within 0.13 meV per atom in nine of ten, but about one magnetic run in fifty ended in another state."}, "notes": ["The moments are spins alone, and a site's is that within a sphere whose radius is about 0.4 of its atom's shortest bond. That holds only a third to three quarters of a 4d or 5d ion's spin.", "The values with spin–orbit coupling rest on a further run, with no atom moved and the spins started along c. All the others leave it out."], "caution": "Some of these results are doubtful; see the notes after them.", "structure": {"cell": {"a": 7.018, "c": 9.336}, "sites": [["Tl", "4b", 0, 0.5, 0], ["Mo", "2a", 0, 0, 0.2267], ["S", "2a", 0, 0, -0.0033], ["Cl", "2a", 0, 0, 0.4936], ["Cl", "8c", 0.2424, 0.2424, 0.2516]], "relaxed_in": "r²SCAN+U+rVV10 (U = 2.7 eV on Mo)", "starting_structure": "a calculated one from the Alexandria database"}, "values": {"magnetic_order": "antiferromagnetic", "kind_of_order_is_decided_in_this_method": true, "net_moment_μB_per_formula_unit": 0.0, "site_moments_μB": {"Mo": [0.97, -0.97], "S": [0.29, -0.29]}, "with_spin_orbit": {"sizes_of_spin_moments_μB": {"Mo": 0.97, "S": 0.28}}, "without_it_on_the_same_k_points": {"sizes_of_spin_moments_μB": {"Mo": 0.97, "S": 0.29}}, "list_of_orders": [{"order": "the ground state's order (spins opposed in half of the Mo–Mo pairs at 6.81 Å and all at 7.03 Å)", "energy_meV_per_magnetic_atom": -2.8}, {"order": "spins opposed in half of the Mo–Mo pairs at 6.81 Å and half at 7.03 Å", "energy_meV_per_magnetic_atom": -0.6}, {"order": "parallel spins", "energy_meV_per_magnetic_atom": 0}, {"order": "spins opposed in all of the Mo–Mo pairs at 6.81 Å and none at 7.03 Å", "energy_meV_per_magnetic_atom": 3.5}]}, "ground_state": {"method": "r²SCAN+U+rVV10", "program": "dft", "energy_above_hull_meV_per_atom": 114}, "notes_on_the_results": {"notes": ["By their coarse meshes of k-points, the list's energies can be several meV off.", "Spins are opposed in half of the Mo–Mo pairs at 6.81 Å and in all at 7.02 Å. The spins form alternating (110) layers, 5.0 Å apart. With its spins parallel, the net moment is 1.00 μB per formula unit, which counts the spin outside the spheres too.", "This is the lowest state found from five collinear starts. The list's distances and energies, per Mo, are from rougher runs with fewer k-points, on the structure relaxed from parallel spins. With the two compared states relaxed and with the full k-points, this state lies 3.0 meV per Mo below parallel spins. The list leaves out the state without moments, which lies at +847.", "The electrons with a U may settle in several states, and this is the lowest that a search found in this cell.", "The gap in r²SCAN+U+rVV10 may be too narrow, but a U on Mo or W can also open a gap in a crystal that is really a metal."]}}